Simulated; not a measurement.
{"formula": "LiPb2BiSe4", "space_group": "P2/m", "property": "spin–orbit splittings at the band edges", "method": {"name": "r²SCAN with spin–orbit coupling", "program": "dft", "known_error": "In our tests on 11 semiconductors with no atom heavier than tellurium, r²SCAN's split-off energies were typically 5% under the measured ones (in Carrier and Wei, arXiv:cond-mat/0403409), while its gaps are usually too narrow, and its spin splittings have had only one test against measurement (Sakano et al., arXiv:1205.3005)."}, "notes": ["The bands, and so the gap, were made self-consistent with spin–orbit coupling, with no atom moved.", "The remaining notes are on the crystal's structure and ground state.", "Without spin–orbit coupling, the gap in r²SCAN+rVV10 of a compound of Pb, Bi or Po can be far wider than the real one, as it is in PbTe and Bi₂Te₃.", "With spin–orbit coupling a gap in r²SCAN+rVV10 is usually too narrow, so it needn't be nearer the real one than the gap without."], "structure": {"cell": {"a": 7.24, "b": 4.232, "c": 7.29, "beta": 108.73}, "sites": [["Li", "1a", 0, 0, 0], ["Pb", "1f", 0, 0.5, 0.5], ["Pb", "1g", 0.5, 0, 0.5], ["Bi", "1e", 0.5, 0.5, 0], ["Se", "2m", 0.2457, 0, 0.7699], ["Se", "2n", 0.2402, 0.5, 0.2331]], "relaxed_in": "r²SCAN+rVV10", "starting_structure": "a calculated one from the Alexandria database"}, "values": {"r²SCAN_gap_without_the_coupling_eV": 0.28, "r²SCAN_gap_with_the_coupling_eV": 0.0}, "ground_state": {"method": "r²SCAN+rVV10", "program": "dft", "energy_above_hull_meV_per_atom": 29, "magnetic_order": "none"}, "notes_on_the_results": {"notes": ["With the coupling any gap is under 0.05 eV in this functional, so there are no band edges to tell of.", "HSE06 with the coupling keeps a gap, of 0.12 eV."]}, "run_times": {"this_property": ["r²SCAN single point, 2 runs (8 atoms): 8 s (48 k-points) and 21 s (200 k-points) on 4 vCPUs (Intel Xeon).", "r²SCAN single point with band energies (8 atoms, 120 k-points, bands at 184 k-points): 10 s on 16 vCPUs (Intel Xeon).", "r²SCAN single point with band energies, 2 runs (8 atoms, 120 k-points): 18 s (bands at 10 k-points) and 33 s (bands at 49 k-points) on 4 vCPUs (Intel Xeon).", "r²SCAN+SOC single point with band energies (8 atoms, 80 k-points, with a search for the band edges over many further k-points): 32 s on 16 vCPUs (Intel Xeon).", "Together these used 17 vCPU-minutes."]}}